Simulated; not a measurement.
{"formula": "LiNpSb2O8", "space_group": "Cmmm", "property": "magnetic ground state among collinear orders", "method": {"name": "r²SCAN+U (U = 1 eV on Np)", "program": "dft", "known_error": "Our tests don't give its error for the magnetic order of a compound of Np or Pu, and it can choose the wrong order, or give one to a crystal that really has none."}, "notes": ["The moments are spins alone, and a site's is that within a sphere whose radius is about 0.4 of its atom's shortest bond.", "A label such as O3 counts that element's sites, in the structure's order.", "The values with spin–orbit coupling rest on a further run, with no atom moved and the spins started along c. All the others leave it out. A small change in an actinide's spin doesn't show that the coupling matters little.", "The moments on neptunium are the spins alone, without the orbital moment, which opposes the spin and is usually as large or larger. The real moments on neptunium, and their order, may be quite different, or they may vanish."], "caution": "Some of these results are doubtful; see the notes after them.", "values": {"magnetic_order": "antiferromagnetic", "kind_of_order_is_decided_in_this_method": true, "net_moment_μB_per_formula_unit": 0.0, "site_moments_μB": {"Np": [1.81, -1.81], "O3": [0.06, -0.06]}, "with_spin_orbit": {"sizes_of_spin_moments_μB": {"Np": 1.69}}, "without_it_on_the_same_k_points": {"sizes_of_spin_moments_μB": {"Np": 1.81}}, "list_of_orders": [{"order": "the ground state's order (spins opposed in all of the Np–Np pairs at 4.97 Å and all at 6.13 Å)", "energy_meV_per_magnetic_atom": -2.0}, {"order": "spins opposed in all of the Np–Np pairs at 4.97 Å and none at 6.13 Å", "energy_meV_per_magnetic_atom": -2.0}, {"order": "spins opposed in half of the Np–Np pairs at 4.97 Å and none at 6.13 Å", "energy_meV_per_magnetic_atom": -1.0}, {"order": "spins opposed in half of the Np–Np pairs at 4.97 Å and all at 6.13 Å", "energy_meV_per_magnetic_atom": -0.9}, {"order": "parallel spins", "energy_meV_per_magnetic_atom": 0}]}, "structure": {"cell": {"a": 6.787, "b": 7.252, "c": 6.127}, "sites": [["Li", "2a", 0, 0, 0], ["Np", "2d", 0, 0, 0.5], ["Sb", "4l", 0, 0.5, 0.2425], ["O", "4i", 0, 0.3191, 0], ["O", "4j", 0, 0.3221, 0.5], ["O", "8o", 0.2078, 0, 0.2552]], "relaxed_in": "r²SCAN+U (U = 1 eV on Np)", "starting_structure": "a calculated one from the Alexandria database"}, "ground_state": {"method": "r²SCAN+U", "program": "dft", "energy_above_hull_meV_per_atom": 50}, "notes_on_the_results": {"notes": ["By their coarse meshes of k-points, the list's energies can be several meV off.", "Spins are opposed in all of the Np–Np pairs at 4.97 Å and in all at 6.13 Å.", "This is the lowest state found from seven collinear starts. The list's distances and energies, per Np, are from rougher runs with fewer k-points, on the structure relaxed from parallel spins. With the full k-points, and relaxed only where that promised a gain, this state lies 2.0 meV per Np below parallel spins. Relaxing this order promised next to no gain, so its structure is the one to which the parallel start relaxed. The list leaves out further states, from +0.1 up.", "The electrons with a U may settle in several states, and this is the lowest that a search found in this cell."]}}